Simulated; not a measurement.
{"formula": "LaFe4Sb12", "space_group": "Im-3", "property": "relaxed structure and ground state", "method": {"name": "revPBE", "program": "dft", "in_general": "The crystal is relaxed with density functional theory in a plane-wave PAW code, using revPBE, a GGA functional, with spin. DFT starts from a learned potential's guess (PET-MAD or PET-OMat) where that lies near the starting structure, and from the starting structure too where the guess goes far. A few collinear magnetic orders are tried wherever a moment survives, and the relaxation keeps the starting symmetry unless such an order lowers it. All this is at 0 K, for perfectly ordered crystals, without zero-point energy, spin–orbit coupling, a Hubbard U or long-range dispersion forces."}, "caution": "Some of these results are doubtful; see the notes after them.", "values": {"volume_Å3_per_atom": 23.21, "density_g_per_cm3": 7.67, "formation_energy_eV_per_atom": -0.186, "band_gap_eV": 0.0, "magnetic_order": "ferromagnetic", "net_spin_moment_μB_per_formula_unit": 0.99, "largest_atomic_spin_moment_μB": 0.36}, "structure": {"cell": {"a": 9.241}, "sites": [["La", "2a", 0, 0, 0], ["Fe", "8c", 0.25, 0.25, 0.25], ["Sb", "24g", 0, 0.1626, 0.3352]], "relaxed_in": "revPBE", "starting_structure": "a calculated one from the Materials Project", "before_relaxation": {"space_group": "Im-3", "cell": {"a": 9.139}, "sites": [["La", "2a", 0, 0, 0], ["Fe", "8c", 0.25, 0.25, 0.25], ["Sb", "24g", 0, 0.1626, 0.3357]]}}, "notes_on_the_results": {"notes": ["Relaxed LaFe₄Sb₁₂: space group Im-3, 17 atoms in the primitive cell, 23.21 Å³ per atom, 7.67 g/cm³", "Neighbours: La has 12 Sb at 3.44 Å [distorted icosahedron]. Fe has 6 Sb at 2.57 Å [octahedron, angles 85 to 95°]. Sb has 2 Fe at 2.57 Å (128° apart), 2 Sb at 3.01 and 3.05 Å and 1 La at 3.44 Å.", "Formation energy: −0.186 eV per atom, from double hcp La (space group P6_3/mmc), ferromagnetic bcc Fe (space group Im-3m) and rhombohedral Sb (space group R-3m).", "Magnetism: ferromagnetic, with a net moment of 0.99 μB per formula unit (μ₀M = 0.029 T). The moments within atomic spheres, whose radii are about 0.4 of each atom's shortest bond and so grow with it, are La −0.07, Fe 0.36 μB. DFT often gives a metal weak moments that the real one lacks, so these may not be real.", "This is the lowest state found from ten collinear starts. On the structure relaxed from parallel spins, rougher runs with fewer k-points give the states these energies in meV per Fe, by the share of Fe–Fe pairs that are opposed: parallel, 0; 1/3 at 4.62 Å, +4.4; all at 4.62 Å, +6.9; no moments, +11.0. With each relaxed and with the full k-points, the best other state lies 4.3 meV per Fe higher.", "Band gap (revPBE): none, so it is a metal. The density of states at the Fermi level, averaged over about 0.1 eV, is 0.58 per eV per atom. Its spin polarisation is 98%, in favour of the minority spin. It is on the verge of being a half-metal, and isn't counted as one: the majority spin has a gap of 0.58 eV, with the Fermi level within 0.05 eV of its lower edge."]}, "run_times": {"this_calculation": ["revPBE single point, 7 runs (17 atoms): from 7 s (5×5×5 k-mesh, light settings) to 21 s (6×6×6 k-mesh, spin-polarised) on 4 vCPUs (AMD EPYC), summing to 95 s.", "revPBE single point, 8 runs (spin-polarised): from 9 s (34 atoms, 54 k-points, light settings) to 2.6 min (34 atoms, 108 k-points) on 16 vCPUs, summing to 5.2 min.", "revPBE relaxation, 5 runs (spin-polarised): from 9 s (17 atoms, 5×5×5 k-mesh, 5 steps) to 77 s (34 atoms, 54 k-points, 7 steps) on 16 vCPUs (AMD EPYC), summing to 4.0 min.", "revPBE single point, 3 runs (17 atoms, 5×5×5 k-mesh, spin-polarised, light settings): 15 s to 3.7 min each on 16 vCPUs (AMD EPYC), summing to 4.5 min.", "revPBE single point with band energies, 2 runs (17 atoms, 6×6×6 k-mesh, spin-polarised): 11 s (bands at 35 k-points) and 17 s (bands at 23 k-points) on 16 vCPUs (AMD EPYC).", "Together these used 3.9 vCPU-hours."]}}